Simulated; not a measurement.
{"series": "Zn between the atoms in cubic BN, at each charge, as a scatterer of heat", "what_changes": "the charge", "about": "These values are gathered from the members' own records, and the series may have further members that aren't given here. A pair of members is compared in the methods that have both. The methods disagree on it if two put it in opposite orders, each by more than any stated margin, and it's otherwise too close to tell if one is within that margin. Signs are counted likewise. A percentage is null where the mean size is within the margin. Agreement between methods doesn't show that they're right.", "quantities": [{"quantity": "the thermal resistivity that 1e20 defects per cm³ add at 300 K, in m K/kW", "methods_and_checks": ["Each value is from VASP's force constants in that method, our T-matrix for one defect, and phono3py's Boltzmann equation, with our own sum over the three lowest branches. HSE06 and PBEsol take part of their force constants from r²SCAN, so the three aren't independent. Scattering by free carriers is left out, and for dopants that give them the measured added resistivity is typically four times r²SCAN's. For other impurities r²SCAN's is typically off by a factor of 1.6, either way. Both missed our pass mark of 1.5. Defects nearly always lower the conductivity, so the tally of signs says little here."], "members": [{"member": "a charge of +2", "r²SCAN": 2.98, "HSE06": 2.71, "PBEsol": 2.74}, {"member": "a charge of 0", "r²SCAN": 3.6, "HSE06": 3.39, "PBEsol": 3.47}], "agreement": {"all methods": {"on_each_member's_sign": {"agree": 2, "disagree": 0}, "on_each_pair's_order": {"agree": 1, "disagree": 0}}, "HSE06 against r²SCAN": {"on_each_member's_sign": {"agree": 2, "disagree": 0}, "on_each_pair's_order": {"agree": 1, "disagree": 0}, "mean_difference": -0.24, "mean_absolute_difference_as_percent_of_the_mean_size": 7.3, "mean_absolute_difference_in_changes_between_members_as_percent_of_their_mean_size": 9.7}, "PBEsol against r²SCAN": {"on_each_member's_sign": {"agree": 2, "disagree": 0}, "on_each_pair's_order": {"agree": 1, "disagree": 0}, "mean_difference": -0.185, "mean_absolute_difference_as_percent_of_the_mean_size": 5.6, "mean_absolute_difference_in_changes_between_members_as_percent_of_their_mean_size": 17.7}}}, {"quantity": "the fall in the conductivity, as a mean over directions, at 300 K with 1e20 defects per cm³, in per cent", "methods_and_checks": ["Each value is from VASP's force constants in that method, our T-matrix for one defect, and phono3py's Boltzmann equation, with our own sum over the three lowest branches. HSE06 and PBEsol take part of their force constants from r²SCAN, so the three aren't independent. Scattering by free carriers is left out, and for dopants that give them the measured added resistivity is typically four times r²SCAN's. For other impurities r²SCAN's is typically off by a factor of 1.6, either way. Both missed our pass mark of 1.5. Defects nearly always lower the conductivity, so the tally of signs says little here."], "members": [{"member": "a charge of +2", "r²SCAN": 70.1, "HSE06": 70.5, "PBEsol": 69.8}, {"member": "a charge of 0", "r²SCAN": 73.9, "HSE06": 74.9, "PBEsol": 74.6}], "agreement": {"margin": 1.0, "all methods": {"on_each_member's_sign": {"agree": 2, "disagree": 0}, "on_each_pair's_order": {"agree": 1, "disagree": 0}}, "HSE06 against r²SCAN": {"on_each_member's_sign": {"agree": 2, "disagree": 0}, "on_each_pair's_order": {"agree": 1, "disagree": 0}, "mean_difference": 0.7, "mean_absolute_difference_as_percent_of_the_mean_size": 1.0, "mean_absolute_difference_in_changes_between_members_as_percent_of_their_mean_size": 15.8}, "PBEsol against r²SCAN": {"on_each_member's_sign": {"agree": 2, "disagree": 0}, "on_each_pair's_order": {"agree": 1, "disagree": 0}, "mean_difference": 0.2, "mean_absolute_difference_as_percent_of_the_mean_size": 0.7, "mean_absolute_difference_in_changes_between_members_as_percent_of_their_mean_size": 26.3}}}]}